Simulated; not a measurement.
{"formula": "C10H13NO", "space_group": "P1", "property": "relaxed structure and formation energy", "method": {"name": "r²SCAN+rVV10", "program": "dft", "known_error": "On molecular and organic crystals with hydrogen in our tests, none with a Hubbard U, it put 14 formation energies 0.1 eV per atom below their measured enthalpies, and made volumes 5% too small, on average. Its competing phases and elements may have used any of our builds. Put on one zero, their energies agreed within 0.13 meV per atom in nine of ten, but about one magnetic run in fifty ended in another state."}, "notes": ["The hull is built from a list of measured and predicted phases of these elements, in the same method. Most of those were relaxed by a learned potential and then loosely by DFT, which in a few left the potential's cell as it was.", "The formation energy leaves out zero-point energy, which matters with so much hydrogen, and in our tests those of compounds rich in N–H bonds lay 0.06 to 0.19 eV per atom below their measured enthalpies.", "The cohesive energy is relative to free atoms, and not to free molecules.", "An organic compound can lie far above the hull and still keep, since its bonds change only over high barriers.", "The groups are judged by their atoms' distances, and leave out bonds to metals.", "A label such as C1 counts that element's sites, in the structure's order.", "The formation energy is relative to graphite, H₂ molecules, O₂ molecules and N₂ molecules.", "Our list of phases has no other structure of this formula, so none was compared.", "In a crystal of molecules, the gap in r²SCAN+rVV10 was typically 35 to 45% narrower than by G₀W₀ in our tests."], "structure": {"cell": {"a": 5.194, "b": 9.316, "c": 9.653, "alpha": 94.76, "beta": 104.43, "gamma": 105.5}, "sites": [["C", "1a", 0, 0, 0], ["C", "1a", -0.0077, 0.143, 0.3704], ["C", "1a", 0.0304, 0.1455, 0.9366], ["C", "1a", 0.0888, 0.4237, 0.2757], ["C", "1a", 0.1437, 0.5744, 0.2218], ["C", "1a", 0.2581, 0.2454, 0.4136], ["C", "1a", 0.2777, 0.7012, 0.3514], ["C", "1a", 0.3059, 0.3847, 0.3667], ["C", "1a", 0.3315, 0.5834, 0.121], ["C", "1a", 0.3919, 0.7319, 0.0634], ["C", "1a", 0.6054, 0.0326, 0.7149], ["C", "1a", 0.6636, 0.4127, 0.831], ["C", "1a", 0.7039, 0.5515, 0.7828], ["C", "1a", 0.754, 0.1591, 0.8441], ["C", "1a", 0.7748, 0.1812, 0.2809], ["C", "1a", 0.7931, 0.3096, 0.79], ["C", "1a", 0.8228, 0.3204, 0.2334], ["C", "1a", 0.8758, 0.5899, 0.6937], ["C", "1a", 0.9635, 0.3488, 0.6992], ["C", "1a", 1.005, 0.4877, 0.6517], ["H", "1a", 0.0656, 0.2708, 0.6644], ["H", "1a", 0.1169, 0.2416, 0.0249], ["H", "1a", 0.1388, 0.5155, 0.5816], ["H", "1a", 0.1792, 0.1572, 0.8724], ["H", "1a", 0.2003, -0.0027, 0.0676], ["H", "1a", 0.2006, 0.7471, -0.0027], ["H", "1a", 0.1919, 0.8402, 0.497], ["H", "1a", 0.2294, 0.4901, 0.0307], ["H", "1a", 0.4291, 0.2177, 0.4848], ["H", "1a", 0.4911, 0.8274, 0.1517], ["H", "1a", 0.532, 0.7353, -0.0044], ["H", "1a", 0.5135, 0.4642, 0.4026], ["H", "1a", 0.525, 0.5647, 0.1808], ["H", "1a", 0.5284, 0.3838, 0.9004], ["H", "1a", 0.5659, 0.1032, 0.249], ["H", "1a", 0.5974, 0.6289, 0.8135], ["H", "1a", 0.6105, 0.1509, 0.9111], ["H", "1a", 0.6512, 0.3491, 0.1637], ["H", "1a", 0.6713, 0.8913, 0.5624], ["H", "1a", 0.8585, 0.9902, 0.0677], ["H", "1a", 0.9076, 0.6982, 0.6566], ["H", "1a", 0.8986, 0.7228, 0.3664], ["H", "1a", 0.9206, 0.901, 0.9153], ["H", "1a", 0.9738, 0.0057, 0.6893], ["H", "1a", 0.9443, 0.5871, 0.1618], ["H", "1a", 0.9546, 0.0344, 0.407], ["O", "1a", 0.3463, 0.9913, 0.6686], ["O", "1a", 0.5349, 0.7448, 0.4045], ["N", "1a", 0.1091, 0.7599, 0.4058], ["N", "1a", 0.7629, 0.973, 0.6525]], "relaxed_in": "r²SCAN+rVV10", "before_relaxation": {"source": "a measured one from the Crystallography Open Database", "space_group": "P1", "cell": {"a": 5.194, "b": 9.453, "c": 10.023, "alpha": 96.34, "beta": 102.94, "gamma": 104.94}, "sites": [["C", "1a", 0, 0, 0], ["C", "1a", 0.0004, 0.1399, 0.3781], ["C", "1a", 0.0303, 0.1432, 0.9407], ["C", "1a", 0.0961, 0.4189, 0.2982], ["C", "1a", 0.1484, 0.5689, 0.2508], ["C", "1a", 0.2585, 0.2422, 0.4261], ["C", "1a", 0.2842, 0.6943, 0.3773], ["C", "1a", 0.3072, 0.3811, 0.3868], ["C", "1a", 0.3273, 0.5799, 0.1474], ["C", "1a", 0.3721, 0.7267, 0.0938], ["C", "1a", 0.6152, 0.0308, 0.726], ["C", "1a", 0.6708, 0.4081, 0.8525], ["C", "1a", 0.7092, 0.5453, 0.8105], ["C", "1a", 0.7573, 0.1559, 0.8526], ["C", "1a", 0.7886, 0.1759, 0.2906], ["C", "1a", 0.796, 0.306, 0.8046], ["C", "1a", 0.8374, 0.3146, 0.2508], ["C", "1a", 0.8716, 0.5834, 0.7207], ["C", "1a", 0.9578, 0.3448, 0.7135], ["C", "1a", 0.9965, 0.4823, 0.6722], ["H", "1a", 0.0429, 0.2761, 0.6792], ["H", "1a", 0.1091, 0.229, 0.0186], ["H", "1a", 0.1089, 0.5075, 0.6105], ["H", "1a", 0.1625, 0.1489, 0.8827], ["H", "1a", 0.1783, 0.0021, 0.0604], ["H", "1a", 0.1929, 0.7389, 0.0491], ["H", "1a", 0.1994, 0.8242, 0.5079], ["H", "1a", 0.2378, 0.4968, 0.0676], ["H", "1a", 0.4035, 0.2176, 0.4862], ["H", "1a", 0.4703, 0.8091, 0.1718], ["H", "1a", 0.4818, 0.7263, 0.026], ["H", "1a", 0.4854, 0.451, 0.4205], ["H", "1a", 0.509, 0.5689, 0.1934], ["H", "1a", 0.5584, 0.3835, 0.9144], ["H", "1a", 0.6104, 0.1058, 0.258], ["H", "1a", 0.6228, 0.6138, 0.8439], ["H", "1a", 0.6284, 0.1506, 0.9138], ["H", "1a", 0.6917, 0.3384, 0.1905], ["H", "1a", 0.7034, 0.9002, 0.5959], ["H", "1a", 0.863, 0.991, 0.0542], ["H", "1a", 0.8975, 0.6776, 0.6925], ["H", "1a", 0.9374, 0.7242, 0.3999], ["H", "1a", 0.9393, 0.9147, 0.9237], ["H", "1a", 0.9504, 0.0012, 0.6959], ["H", "1a", 0.9661, 0.5808, 0.2033], ["H", "1a", 0.9679, 0.0449, 0.405], ["O", "1a", 0.3601, 0.9898, 0.6833], ["O", "1a", 0.5386, 0.7368, 0.4248], ["N", "1a", 0.1172, 0.7526, 0.4341], ["N", "1a", 0.7755, 0.973, 0.6641]]}}, "values": {"formation_energy_eV_per_atom": -0.186, "energy_above_hull_meV_per_atom": 106, "cohesive_energy_eV_per_atom": 4.79, "band_gap_eV": 4.31, "gap_is_direct": false, "least_direct_gap_eV": 4.34, "density_g_per_cm3": 1.26, "volume_Å3_per_atom": 8.6, "magnetic_order": "none", "covalent_groups_of_non_metals_per_formula_unit": {"C10H13NO": 1}, "dimensions_of_bonding": 0, "is_polar": true, "nearest_neighbours_Å": {"H–N": 1.01, "C–H": 1.08, "C–O": 1.24, "C–C": 1.39}, "neighbours": {"C1 and C10": "3 H at 1.09 Å and 1 C at 1.52 Å", "C2, C6, C8, C12, C13, C15, C17, C18, C19 and C20": "1 H at 1.08 to 1.09 Å and 2 C at 1.39 to 1.40 Å (C–C–C 119 to 121°)", "C3 and C9": "2 H at 1.09 Å (106 to 107° apart) and 2 C at 1.52 to 1.53 Å (C–C–C 113 to 114°)", "C4 and C16": "3 C at 1.39 to 1.52 Å", "C5 and C14": "1 H at 1.09 to 1.10 Å and 3 C at 1.52 to 1.53 Å", "C7 and C11": "1 O at 1.24 to 1.25 Å, 1 N at 1.33 Å (O–C–N 122°) and 1 C at 1.52 to 1.53 Å", "H1, H2, H3, H4, H5, H6, H8, H9, H10, H11, H12, H13, H14, H15, H16, H17, H18, H20, H21, H23, H25 and H26": "1 C at 1.08 to 1.10 Å", "H7 and H19": "1 N at 1.02 to 1.03 Å, facing 1 O at 1.81 to 1.93 Å (N–H···O 176 to 180°)", "H22 and H24": "1 N at 1.01 Å, facing 1 O at 2.03 to 2.07 Å (N–H···O 143 to 150°)", "O1 and O2": "1 C at 1.24 to 1.25 Å", "N1 and N2": "2 H at 1.01 to 1.03 Å (117° apart) and 1 C at 1.33 Å"}, "lowest_mixture_of_other_formulas": [{"formula": "CH4", "space_group": "I-43m", "share_of_atoms": 0.4, "formation_energy_eV_per_atom": -0.258, "structure_is_from": "the Materials Project"}, {"formula": "C", "share_of_atoms": 0.32}, {"formula": "NH3·H2O", "space_group": "Pbca", "share_of_atoms": 0.28, "formation_energy_eV_per_atom": -0.675}], "energy_above_that_mixture_meV_per_atom": 106}, "measured": ["Measured at 100 K: a = 5.194 Å, b = 9.453 Å, c = 10.023 Å, α = 96.34°, β = 102.94° and γ = 104.94° (Khrustalev et al., Crystal Growth & Design, 2014; COD 4511392). The relaxed volume is 5.6% smaller. In the measured cell, the relaxed fractional coordinates put every atom but H within 0.20 Å of its measured place, and every H within 0.37 Å. A measured place of H is often rough, above all where it was found with X-rays, which hardly see H and put it too near the atom that it is bonded to."], "notes_on_the_results": {"notes": ["DFT reaches this structure both by itself and after a learned potential has taken the relaxation's first steps. No distortion of lower symmetry was looked for, except any that an order of spins or orbitals brings, so the crystal may be unstable against one.", "Its volume ends 6% smaller than in the measured structure from which it began. The calculation leaves out thermal and zero-point expansion.", "The strongest bonds, judged by their lengths, form separate C₁₀H₁₃ON groups, and the shortest contact between those is H–O at 1.81 Å. Between atoms other than H it is O–N at 2.84 Å.", "No moments survive from a start with parallel spins.", "The band gap is indirect, from the zone-boundary point k = (0, 0.5, −0.5) to Γ. The least direct gap lies at Γ. Here k is in the reciprocal axes of the conventional cell."]}, "run_times": {"relaxation_and_ground_state": ["The learned potential PET-MAD, first guess at the structure, which DFT may not use (50 atoms): 30 s on 4 vCPUs (Intel Xeon).", "r²SCAN+rVV10 single point, 2 runs (50 atoms, 20 k-points, spin-polarised): 12 to 14 s each on 16 vCPUs (AMD EPYC).", "r²SCAN+rVV10 relaxation, 5 runs (50 atoms): from 11 s (24 k-points, 2 steps) to 39 s (20 k-points, 13 steps) on 16 vCPUs (AMD EPYC), summing to 2.2 min.", "r²SCAN+rVV10 single point with band energies, 2 runs (50 atoms, 24 k-points): 16 s (bands at 54 k-points) and 37 s (bands at 114 k-points) on 16 vCPUs (AMD EPYC).", "Together these used 58 vCPU-minutes."]}}